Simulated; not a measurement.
{"material": "amorphous SiO₂/largely crystalline HfO₂ with an oxide layer of 50% C and 50% Dy", "family": "dipole layers between amorphous silica and largely crystalline hafnia", "design": {"dopant": "Dy", "codopant": "C", "share": 50}, "added_cations_1e14_per_cm2": {"C": 3.63, "Dy": 3.63}, "method": "Learned potentials made this structure. NEP89 quenched the two films, and PET-MAD relaxed them, and then, with every mass set to 25 u, melted the middle of the stack at 5000 K, held it at 3200 K for 4.5 ps, cooled it to 1400 K in 9 ps and then to 100 K, and relaxed it. r²SCAN in our DFT code at 500 eV (PAW, Γ point, dipole correction) then relaxed it for up to 12 steps, towards 0.12 eV/Å. Atoms tagged 0 stayed where the potentials put them, and those tagged 2 moved as one body. The undoped stacks' and crystalline oxides' values were calculated beforehand in our DFT code, with the same PAW files. A threshold shift is the vacuum step of a blank, which is the same stack with a layer of HfO₂, less this stack's. The learned potential is poor for open 4f shells, so it melted Y in place of Dy, and only the DFT relaxation tells the two apart. There Dy is trivalent, with its 4f electrons held in the core, so their levels are left out of the gap. In trials with C alone, no chain of bonds joined the silica to the hafnia in 12 of 16 cells. The shift of such a cell is that of two separate faces with the oxide between them, and not of a bonded gate stack. About half of the carbon was free CO₂.", "check_against_measurements": "This method missed its check: for six elements, differences between mean shifts were 0.32 V off, where 0.25 was allowed and predicting no change gives 0.44. That supports a large change's direction, and not its size. The other quantities are unchecked. No measured shift was compared for C. Measured with Dy alone, in other stacks: about −0.25 V from a 1 nm cap, of which an unknown share reached the interface (Van Elshocht et al., Journal of Vacuum Science and Technology B 27, 209, 2009).", "limits": "There is no silicon channel, gate metal or fixed charge, and the layer was put at the interface by hand. The potentials have no explicit long-range electrostatics. PET-MAD's energies favour large dipoles more than r²SCAN's do, so it probably exaggerates differences between layers. The slab's free faces can set its gap. The melt's height is fixed by an assumed volume for each oxide, which the added thickness mostly repeats.", "note": "This is one small glass. Its step scatters from glass to glass by 0.6 to 1.2 V, depending on the layer, so only the mean of many is a prediction. A state's shares are as our DFT code divides it among the atoms, and another division would give other shares.", "caution": "Some of these results are doubtful; see the notes after them.", "zero_of_the_shifts": "The blank only adds HfO₂ to HfO₂, which should shift nothing, yet its vacuum step lies 0.26 ± 0.05 V from that of the stack with no layer, for an unknown cause. So the zero of these shifts is unsure by about that much, and those from the blank were mostly more negative than the measured ones.", "threshold_shift_of_all_cells_V": {"mean": -0.302, "standard_error": 0.087, "cells": 124, "mean_from_the_stack_with_no_layer": -0.033}, "r2SCAN": {"vacuum_step_hafnia_less_silica_eV": 0.009, "slab_gap_eV": 3.509, "highest_filled_state_shares": {"O": 0.95, "Si": 0.0, "Hf": 0.05, "C": 0.0, "Dy": 0.0}, "lowest_empty_state_shares": {"O": 0.43, "Si": 0.0, "Hf": 0.45, "C": 0.11, "Dy": 0.01}, "threshold_shift_V": -1.553, "largest_force_left_eV_per_angstrom": 0.108, "dopants": {"C": {"effective_coordination_number": 2.94, "oxygen_bond_angstrom": 1.281, "share_of_its_oxygens_on_Si": 0.0, "share_of_its_oxygens_on_Hf": 0.83}, "Dy": {"effective_coordination_number": 5.44, "oxygen_bond_angstrom": 2.27, "share_of_its_oxygens_on_Si": 0.23, "share_of_its_oxygens_on_Hf": 0.77}}, "Si_O_Si_bridges": 46, "oxygens_on_one_Si": 4, "O_O_bonds": 0}, "structure_from_the_learned_potentials": {"cell_angstrom": [10.5, 10.5, 30.0], "elements": "O Si Si Si O O O Si O O O O O O O Si O O Si Si O O Si O O Si O O Si O Si O Si O Si O O O Si O O O O O Si Si O O O Si O O O O Si O O Si O O O O O Si O Si O Si Si Si O O O O O Hf O Hf O O Hf Hf Hf Hf Hf O O O Hf O O O O Hf O Hf O O O O O O O O O O O O O Hf O Hf Hf O Hf Hf O O O O Hf Hf O O O Hf O O Hf O Hf Hf Hf O O O Hf O O O O Hf O O O O O O O O C O Dy Dy O C O O O C Dy O C O O Dy", "tags": "1110101001101010110001001000111010000111111011110110101010000101001110101111211111112121212222212212122212221221222111112111222111222211221221211111111111111111111111", "positions_angstrom": [[0.322, 7.729, 12.934], [6.277, 10.113, 10.242], [1.667, 7.435, 12.004], [6.634, 8.382, 7.578], [5.607, 2.512, 13.142], [3.826, 2.789, 8.893], [7.657, 0.076, 10.988], [9.465, 2.589, 8.346], [0.504, 2.255, 7.882], [8.248, 6.832, 13.272], [1.206, 7.713, 10.467], [0.215, 10.23, 7.84], [5.259, 9.243, 11.171], [9.564, 5.928, 6.159], [5.464, 1.05, 10.015], [0.152, 10.073, 6.204], [1.08, 3.259, 11.235], [8.019, 1.571, 13.136], [8.408, 1.641, 5.909], [4.251, 2.934, 7.354], [5.741, 6.997, 7.58], [4.187, 0.082, 13.224], [5.97, 5.375, 7.501], [7.142, 5.053, 6.437], [7.359, 3.29, 11.13], [5.689, 0.572, 6.171], [8.088, 7.968, 7.035], [10.138, 7.206, 8.469], [0.271, 1.918, 10.853], [3.547, 1.94, 11.657], [6.372, 4.476, 10.53], [8.391, 1.663, 7.544], [4.435, 2.316, 10.32], [6.766, 9.087, 9.02], [2.854, 0.858, 6.217], [1.548, 0.157, 5.545], [4.211, 0.313, 5.501], [1.294, 0.942, 10.051], [10.287, 7.024, 10.054], [5.767, 5.879, 14.13], [6.612, 5.737, 11.527], [8.787, 9.426, 13.013], [1.941, 5.812, 12.128], [4.683, 4.481, 7.054], [9.231, 7.928, 12.556], [4.389, 9.121, 12.54], [5.151, 8.302, 13.657], [9.486, 2.3, 9.922], [3.076, 2.492, 6.292], [7.149, 2.85, 12.68], [10.313, 5.492, 10.662], [6.43, 4.784, 8.937], [9.119, 7.782, 10.925], [9.149, 4.119, 7.95], [7.023, 5.771, 13.125], [2.651, 0.53, 7.827], [2.944, 8.363, 12.311], [9.586, 7.378, 6.936], [9.504, 0.503, 5.511], [8.792, 3.213, 5.51], [6.974, 1.133, 5.32], [4.959, 3.782, 10.814], [6.045, 9.573, 6.666], [4.161, 1.677, 13.164], [5.433, 1.809, 7.208], [8.686, 4.574, 6.456], [10.138, 0.953, 11.984], [8.648, 0.339, 12.244], [0.702, 4.741, 11.844], [1.196, 0.878, 8.461], [7.488, 4.193, 13.553], [10.424, 8.464, 6.038], [6.735, 2.656, 18.679], [2.174, 4.383, 19.148], [10.301, 8.086, 18.754], [9.173, 6.488, 19.425], [10.186, 1.254, 22.864], [3.101, 1.776, 16.75], [5.271, 7.674, 16.747], [5.138, 7.818, 20.927], [4.281, 7.31, 15.139], [0.424, 3.796, 19.908], [10.415, 9.114, 20.549], [6.843, 8.77, 20.509], [6.686, 5.033, 24.253], [9.975, 4.89, 18.251], [4.937, 8.985, 24.617], [4.623, 2.046, 20.955], [4.937, 7.617, 23.147], [4.553, 5.713, 18.983], [3.181, 3.782, 22.667], [6.686, 6.5, 22.858], [10.189, 3.782, 22.67], [10.185, 5.031, 24.256], [3.184, 1.253, 22.862], [7.909, 1.087, 18.9], [4.933, 3.735, 24.618], [1.438, 8.981, 24.619], [8.533, 2.518, 16.176], [10.185, 6.501, 22.862], [1.605, 3.19, 16.474], [1.438, 3.734, 24.63], [1.435, 0.924, 24.679], [8.436, 0.928, 24.678], [1.751, 0.245, 16.478], [8.432, 6.179, 24.676], [6.693, 3.78, 22.67], [4.937, 0.926, 24.671], [7.812, 0.567, 16.942], [4.936, 2.367, 23.146], [6.693, 9.03, 22.664], [2.857, 1.012, 20.547], [1.435, 7.616, 23.144], [1.434, 6.178, 24.677], [8.436, 7.618, 23.145], [2.491, 4.933, 17.22], [6.663, 4.86, 16.767], [3.669, 5.442, 15.636], [10.227, 5.416, 20.652], [1.359, 7.756, 21.024], [10.186, 10.278, 24.25], [0.994, 7.901, 16.762], [1.478, 2.406, 21.019], [8.569, 7.721, 21.024], [3.187, 6.502, 22.862], [6.688, 10.281, 24.249], [10.188, 9.03, 22.663], [8.456, 10.244, 20.266], [8.23, 3.975, 17.789], [7.546, 5.27, 19.15], [1.435, 2.369, 23.153], [8.438, 2.371, 23.151], [3.185, 10.278, 24.249], [8.441, 3.736, 24.628], [1.25, 10.39, 20.142], [2.248, 6.911, 17.976], [3.185, 5.03, 24.254], [6.689, 1.252, 22.859], [3.023, 1.841, 18.767], [4.937, 6.178, 24.68], [8.439, 8.984, 24.62], [6.103, 6.39, 17.977], [3.185, 9.03, 22.662], [4.153, 3.478, 17.147], [9.341, 2.497, 19.087], [9.53, 7.025, 16.355], [6.027, 10.307, 19.171], [4.662, 0.303, 17.466], [0.013, 4.361, 13.233], [6.48, 1.843, 15.661], [0.645, 0.112, 15.796], [7.285, 7.77, 18.838], [3.195, 7.38, 19.96], [10.468, 3.15, 14.942], [0.807, 5.825, 15.983], [7.561, 1.615, 16.21], [0.292, 0.982, 14.953], [3.609, 2.223, 14.606], [2.47, 8.075, 15.487], [9.986, 5.889, 16.051], [4.659, 3.464, 19.359], [10.461, 9.567, 16.024], [4.825, 10.29, 18.597], [3.871, 9.775, 19.304], [9.272, 4.872, 15.825], [5.335, 3.952, 15.212]]}, "structure_after_r2SCAN": {"cell_angstrom": [10.5, 10.5, 30.0], "elements": "O Si Si Si O O O Si O O O O O O O Si O O Si Si O O Si O O Si O O Si O Si O Si O Si O O O Si O O O O O Si Si O O O Si O O O O Si O O Si O O O O O Si O Si O Si Si Si O O O O O Hf O Hf O O Hf Hf Hf Hf Hf O O O Hf O O O O Hf O Hf O O O O O O O O O O O O O Hf O Hf Hf O Hf Hf O O O O Hf Hf O O O Hf O O Hf O Hf Hf Hf O O O Hf O O O O Hf O O O O O O O O C O Dy Dy O C O O O C Dy O C O O Dy", "tags": "1110101001101010110001001000111010000111111011110110101010000101001110101111211111112121212222212212122212221221222111112111222111222211221221211111111111111111111111", "positions_angstrom": [[0.362, 7.674, 12.927], [6.286, 10.098, 10.246], [1.699, 7.359, 11.995], [6.634, 8.382, 7.578], [5.668, 2.386, 13.035], [3.826, 2.789, 8.893], [7.666, 0.039, 10.999], [9.465, 2.589, 8.346], [0.504, 2.255, 7.882], [8.312, 6.773, 13.263], [1.237, 7.654, 10.46], [0.215, 10.23, 7.84], [5.264, 9.216, 11.145], [9.564, 5.928, 6.159], [5.49, 1.041, 10.003], [0.152, 10.073, 6.204], [1.115, 3.217, 11.18], [8.102, 1.551, 13.098], [8.408, 1.641, 5.909], [4.251, 2.934, 7.354], [5.741, 6.997, 7.58], [4.152, 0.016, 13.169], [5.97, 5.375, 7.501], [7.142, 5.053, 6.437], [7.392, 3.26, 11.079], [5.689, 0.572, 6.171], [8.088, 7.968, 7.035], [10.138, 7.206, 8.469], [0.288, 1.878, 10.836], [3.552, 1.914, 11.618], [6.398, 4.454, 10.519], [8.391, 1.663, 7.544], [4.454, 2.301, 10.307], [6.766, 9.087, 9.02], [2.854, 0.858, 6.217], [1.548, 0.157, 5.545], [4.211, 0.313, 5.501], [1.314, 0.905, 10.041], [10.309, 6.993, 10.045], [5.832, 5.855, 14.096], [6.661, 5.714, 11.505], [8.824, 9.38, 13.01], [1.94, 5.733, 12.103], [4.683, 4.481, 7.054], [9.276, 7.885, 12.556], [4.413, 9.053, 12.522], [5.223, 8.274, 13.629], [9.498, 2.267, 9.916], [3.076, 2.492, 6.292], [7.195, 2.794, 12.623], [10.323, 5.448, 10.607], [6.43, 4.784, 8.937], [9.156, 7.755, 10.925], [9.149, 4.119, 7.95], [7.08, 5.729, 13.098], [2.651, 0.53, 7.827], [2.997, 8.253, 12.284], [9.586, 7.378, 6.936], [9.504, 0.503, 5.511], [8.792, 3.213, 5.51], [6.974, 1.133, 5.32], [4.984, 3.764, 10.809], [6.045, 9.573, 6.666], [4.2, 1.606, 13.098], [5.433, 1.809, 7.208], [8.686, 4.574, 6.456], [10.178, 0.881, 11.946], [8.688, 0.286, 12.233], [0.694, 4.686, 11.791], [1.196, 0.878, 8.461], [7.485, 4.136, 13.507], [10.424, 8.464, 6.038], [6.878, 2.54, 18.511], [2.342, 4.223, 18.998], [10.51, 7.998, 18.552], [9.396, 6.372, 19.217], [10.428, 1.121, 22.65], [3.202, 1.65, 16.635], [5.333, 7.567, 16.743], [5.38, 7.698, 20.705], [4.374, 7.235, 15.111], [0.59, 3.655, 19.776], [10.635, 9.007, 20.361], [7.08, 8.651, 20.307], [6.928, 4.9, 24.038], [10.179, 4.718, 18.077], [5.179, 8.852, 24.403], [4.869, 1.864, 20.75], [5.179, 7.484, 22.932], [4.722, 5.585, 18.897], [3.423, 3.649, 22.452], [6.928, 6.367, 22.644], [10.431, 3.649, 22.456], [10.427, 4.898, 24.041], [3.426, 1.12, 22.647], [8.047, 0.96, 18.727], [5.175, 3.602, 24.403], [1.68, 8.848, 24.404], [8.622, 2.425, 15.996], [10.427, 6.368, 22.648], [1.674, 3.051, 16.349], [1.68, 3.602, 24.415], [1.677, 0.791, 24.465], [8.678, 0.795, 24.464], [1.815, 0.16, 16.366], [8.674, 6.046, 24.462], [6.935, 3.647, 22.455], [5.179, 0.793, 24.457], [7.917, 0.474, 16.758], [5.178, 2.234, 22.932], [6.935, 8.897, 22.449], [3.081, 0.847, 20.403], [1.677, 7.483, 22.93], [1.676, 6.045, 24.462], [8.678, 7.485, 22.93], [2.55, 4.797, 17.082], [6.757, 4.743, 16.671], [3.737, 5.36, 15.513], [10.452, 5.325, 20.448], [1.566, 7.642, 20.813], [10.428, 10.145, 24.036], [1.096, 7.779, 16.634], [1.705, 2.248, 20.825], [8.808, 7.596, 20.811], [3.429, 6.369, 22.648], [6.93, 10.148, 24.034], [10.43, 8.898, 22.448], [8.657, 10.134, 20.077], [8.372, 3.847, 17.659], [7.756, 5.163, 19.007], [1.677, 2.236, 22.939], [8.68, 2.238, 22.937], [3.427, 10.145, 24.034], [8.683, 3.603, 24.414], [1.476, 10.258, 19.924], [2.37, 6.763, 17.813], [3.427, 4.897, 24.039], [6.931, 1.119, 22.645], [3.221, 1.702, 18.62], [5.179, 6.045, 24.465], [8.681, 8.852, 24.406], [6.263, 6.272, 17.894], [3.427, 8.897, 22.447], [4.225, 3.386, 16.999], [9.477, 2.368, 18.929], [9.606, 6.9, 16.266], [6.204, 10.163, 18.959], [4.814, 0.174, 17.273], [-0.038, 4.273, 13.14], [6.555, 1.772, 15.522], [0.739, -0.005, 15.646], [7.518, 7.65, 18.641], [3.413, 7.306, 19.764], [10.542, 3.015, 14.835], [0.89, 5.738, 15.778], [7.644, 1.526, 16.046], [0.393, 0.855, 14.788], [3.68, 2.175, 14.526], [2.579, 8.041, 15.375], [10.076, 5.784, 15.906], [4.787, 3.336, 19.195], [10.569, 9.439, 15.854], [4.998, 10.141, 18.389], [4.05, 9.609, 19.093], [9.364, 4.761, 15.705], [5.408, 3.885, 15.129]]}, "notes_on_the_results": {"known_limit": "Where our DFT code holds a lanthanide's 4f shell in the core, it uses pslibrary's PAW files with an added f projector. That projector was set by agreement with VASP, so a repeat in VASP isn't wholly independent. "}, "run_times": ["melt and quench of 2 cells with the learned potential PET-MAD, 64 runs (166 atoms): 3,417 to 6,874 s each on 4 vCPUs (AMD EPYC, Intel Xeon).", "r²SCAN relaxation in our DFT code, 124 runs (166 atoms): 164 to 922 s each on 16 vCPUs (AMD EPYC, Intel Xeon).", "HSE06 single point in our DFT code, 4 runs (166 atoms): 474 to 797 s each on 16 vCPUs (AMD EPYC, Intel Xeon)."]}